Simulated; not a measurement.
{"formula": "LiGdRhSb", "space_group": "F-43m", "property": "relaxed structure and formation energy", "method": {"name": "r²SCAN", "program": "dft", "known_error": "On compounds other than oxides and halides in our tests, it missed measured formation enthalpies by 0.06 eV per atom and volumes by 1.6% on average. Its competing phases and elements may have used any of our builds. Put on one zero, their energies agreed within 0.13 meV per atom in nine of ten, but about one magnetic run in fifty ended in another state."}, "notes": ["A learned potential took the relaxation's first steps, and DFT finished it. No distortion of lower symmetry was looked for, except any that an order of spins or orbitals brings, so the crystal may be unstable against one.", "The values with spin–orbit coupling rest on a further run, with no atom moved and the spins started along c. All the others leave it out.", "The hull is built from a list of measured and predicted phases of these elements, in the same method. Most of those were relaxed by a learned potential and then loosely by DFT, which in a few left the potential's cell as it was.", "In our tests the cohesive energies of 22 transition metals missed by 0.4 eV per atom on average, and a compound carries its elements' errors in proportion.", "Our list of phases has no other structure of this formula, so none was compared.", "Its gap is called direct or indirect in the zone of the magnetic cell, which is twice as large as the crystal's primitive cell and folds its bands.", "r²SCAN can choose the wrong magnetic order, or give one to a crystal that really has none."], "caution": "Some of these results are doubtful; see the notes after them.", "structure": {"cell": {"a": 6.657}, "sites": [["Li", "4a", 0, 0, 0], ["Gd", "4c", 0.25, 0.25, 0.25], ["Rh", "4b", 0.5, 0.5, 0.5], ["Sb", "4d", 0.75, 0.75, 0.75]], "relaxed_in": "r²SCAN", "before_relaxation": {"source": "a calculated one from the Alexandria database", "space_group": "F-43m", "cell": {"a": 6.689}, "sites": [["Li", "4a", 0, 0, 0], ["Gd", "4c", 0.25, 0.25, 0.25], ["Rh", "4b", 0.5, 0.5, 0.5], ["Sb", "4d", 0.75, 0.75, 0.75]]}}, "values": {"formation_energy_eV_per_atom": -0.888, "energy_above_hull_meV_per_atom": 46, "cohesive_energy_eV_per_atom": 4.28, "band_gap_eV": 0.84, "gap_is_direct": false, "least_direct_gap_eV": 1.09, "density_g_per_cm3": 8.76, "volume_Å3_per_atom": 18.44, "magnetic_order": "antiferromagnetic", "kind_of_order_is_decided_in_this_method": true, "net_moment_μB_per_formula_unit": 0.0, "formation_energy_with_spin_orbit_eV_per_atom": -0.886, "band_gap_with_spin_orbit_eV": 0.83, "dimensions_of_bonding": 3, "is_polar": false, "nearest_neighbours_Å": {"Gd–Rh": 2.88, "Li–Gd": 2.88, "Li–Sb": 2.88}, "neighbours": {"Li": "4 Gd at 2.88 Å, 4 Sb at 2.88 Å and 6 Rh at 3.33 Å", "Gd": "4 Rh at 2.88 Å, 4 Li at 2.88 Å and 6 Sb at 3.33 Å", "Rh": "4 Gd at 2.88 Å, 4 Sb at 2.88 Å and 6 Li at 3.33 Å", "Sb": "4 Li at 2.88 Å, 4 Rh at 2.88 Å and 6 Gd at 3.33 Å"}, "lowest_mixture_of_other_formulas": [{"formula": "Li3GdSb2", "space_group": "P-3m1", "share_of_atoms": 0.5, "formation_energy_eV_per_atom": -0.964, "structure_is_by_analogy": true}, {"formula": "GdRh2", "space_group": "Fd-3m", "share_of_atoms": 0.25, "formation_energy_eV_per_atom": -0.736, "structure_is_from": "the Materials Project"}, {"formula": "GdRhSb", "space_group": "Pnma", "share_of_atoms": 0.25, "formation_energy_eV_per_atom": -1.071, "structure_is_by_analogy": true}], "energy_above_that_mixture_meV_per_atom": 46}, "notes_on_the_results": {"notes": ["The formation energy is relative to bcc Li, ferromagnetic hcp Gd, fcc Rh and rhombohedral Sb.", "Without spin–orbit coupling, a narrow gap in r²SCAN of a compound of Sb, Te, Hg or Tl can be too wide as well as too narrow."]}, "run_times": {"relaxation_and_ground_state": ["The learned potential PET-OMat, first guess at the structure, which DFT may not use (4 atoms): 7 s on 4 vCPUs (AMD EPYC).", "r²SCAN single point, 8 runs (spin-polarised): from 5 s (4 atoms, 8×8×8 k-mesh, light settings) to 30 s (8 atoms, 256 k-points) on 4 vCPUs (Intel Xeon), summing to 1.7 min.", "r²SCAN relaxation (4 atoms, 6×6×6 k-mesh, spin-polarised, 4 steps): 18 s on 4 vCPUs (Intel Xeon).", "r²SCAN single point with band energies (8 atoms, 256 k-points, bands at 100 k-points, spin-polarised): 22 s on 16 vCPUs (Intel Xeon).", "r²SCAN single point with band energies, 5 runs (8 atoms, spin-polarised): from 10 s (108 k-points, bands at 12 k-points) to 45 s (256 k-points, bands at 35 k-points) on 4 vCPUs (Intel Xeon), summing to 2.4 min.", "r²SCAN+SOC single point with band energies (8 atoms, 108 k-points, bands at 12 k-points): 82 s on 4 vCPUs (Intel Xeon).", "Together these used 30 vCPU-minutes."]}}